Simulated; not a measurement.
{"formula": "Cr4GaGeC2", "space_group": "P-6m2", "property": "Bader charges", "method": {"name": "r²SCAN, with Bader's analysis of the density", "program": "our DFT code", "known_error": "In our tests on over 100 crystals, our DFT code's and VASP's mean charges of an element differed by 0.01 e in the median, and by about 0.3 e at most, in perchlorates, where our DFT code's match a calculation with all the electrons."}, "notes": ["Sites are numbered by element in the order of the structure's list, and are given only where an element's atoms differ by 0.05 e or more.", "A Bader charge is not an oxidation state: in a salt it's usually smaller, and in an alloy it also counts how the atoms share the space.", "Our own script averages the atoms' charges, and gives any maximum of the density on a bond between two like atoms of a non-metal or metalloid to those atoms.", "Electrons between the atoms, as in an electride, count as an atom's unless the density has a maximum there.", "The remaining notes are on the crystal's structure and ground state.", "r²SCAN puts the magnetic metals Cr, Fe and Co too low in energy beside many of their compounds, so one that has been made can seem unstable, most of all where that element is among its competing phases.", "r²SCAN can give a metal moments that are too large, or that the real one lacks, and can choose the wrong order."], "structure": {"cell": {"a": 2.991, "c": 12.269}, "sites": [["Cr", "2g", 0, 0, 0.3367], ["Cr", "2h", "1/3", "2/3", 0.1683], ["Ga", "1a", 0, 0, 0], ["Ge", "1d", "1/3", "2/3", 0.5], ["C", "2i", "2/3", "1/3", 0.2519]], "relaxed_in": "r²SCAN", "starting_structure": "a calculated one, made by putting other elements into a structure from the Materials Project or the Crystallography Open Database and relaxing it with the learned potential PET-OMat"}, "values": {"mean_charges_e": {"Cr": 1.07, "Ga": -0.46, "Ge": -0.64, "C": -1.59}, "charges_of_unlike_sites_e": {"Cr1": 1.11, "Cr2": 1.03}, "mean_basin_volumes_Å3": {"Cr": 9.5, "Ga": 17.9, "Ge": 18.5, "C": 10.2}}, "ground_state": {"method": "r²SCAN", "program": "our DFT code", "energy_above_hull_meV_per_atom": 3, "magnetic_order": "ferrimagnetic"}, "run_times": {"this_property": ["Our DFT code, r²SCAN single point with Bader charges (8 atoms, 1,156 k-points, spin-polarised): 77 s on 4 vCPUs (AMD EPYC)."]}}